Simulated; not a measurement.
{"formula": "AgMn3(BO3)4", "space_group": "R32", "property": "plasma frequency and Fermi velocity", "method": {"name": "r²SCAN+U (U = 1.7 eV on Mn)", "program": "The DFT code and BoltzTraP2 26.3.1", "known_error": "In our tests on 28 metals, its plasma frequencies missed the measured ones by 13% in the median and were mostly too high, most of all in the magnets Fe and FeSn, at 1.7 and 2.6 times the measured."}, "notes": ["BoltzTraP2 interpolated the bands from 358 irreducible k-points. The sums over the Fermi surface are at 300 K, without spin–orbit coupling. The plasma frequency is Drude's, unscreened. All electrons are taken to have one mean free path λ, which isn't calculated. Correlations that make electrons heavier are left out.", "These figures depend on the U, and this method can leave a real Mott insulator metallic.", "These are the figures of the magnetic order that is given, and can change much with that order.", "The remaining notes are on the crystal's structure and ground state.", "r²SCAN+U can choose the wrong magnetic order, or give one to a crystal that really has none."], "caution": "The crystal's structure or ground state is in some doubt; see the notes after the results.", "values": {"plasma_frequency_eV": 0.99, "rms_fermi_velocity_1e5_m_per_s": 1.89, "resistivity_times_mean_free_path_1e-16_ohm_m2": 98.5, "lowest_plasma_frequency_eV": 0.83, "highest_plasma_frequency_eV": 1.25, "resistivity_times_mean_free_path_along_best_axis_1e-16_ohm_m2": 60.9, "resistivity_times_mean_free_path_along_worst_axis_1e-16_ohm_m2": 143, "spin_polarisation_of_current_percent": 100}, "structure": {"cell": {"a": 9.43, "c": 7.482}, "sites": [["Ag", "3a", 0, 0, 0], ["Mn", "9d", 0.5501, 0, 0], ["B", "3b", 0, 0, 0.5], ["B", "9e", 0.4447, 0, 0.5], ["O", "9e", 0.5924, 0, 0.5], ["O", "9e", 0.8541, 0, 0.5], ["O", "18f", 0.0281, 0.2162, 0.1979]], "relaxed_in": "r²SCAN+U (U = 1.7 eV on Mn)", "starting_structure": "a calculated one from the Alexandria database"}, "ground_state": {"method": "r²SCAN+U", "program": "dft", "energy_above_hull_meV_per_atom": 54, "magnetic_order": "ferromagnetic"}, "notes_on_the_results": {"notes": ["The plasma frequency is 0.83 eV in the ab plane and 1.25 along c, with a root mean square of 0.99.", "The resistivity times λ is 143 × 10⁻¹⁶ Ω m² in the ab plane and 60.9 along c, with a harmonic mean of 98.5.", "The mean plasma frequency is 0.99 eV for the majority spin and 0.00 eV for the minority spin, which add in squares. In these sums the two spins have 0.10 and 0.00 states per eV and atom. With one relaxation time, the current's spin polarisation is 100%, in favour of the majority spin.", "The remaining notes are on the crystal's structure and ground state.", "The gap depends on the magnetic order: on the k-points of the final runs in r²SCAN+U, an order with opposed spins at +16.0 meV per Mn has a gap of about 0.8 eV, where the given order has none.", "The crystal comes out as a metal with its U, which suits insulators: a U favours moments, and an order of charges or orbitals that would open a gap can be missed."]}, "run_times": {"this_property": ["r²SCAN+U single point with band energies, 5 runs (20 atoms, 540 k-points, spin-polarised): from 29 s (bands at 55 k-points) to 85 s (bands at 358 k-points) on 16 vCPUs (AMD EPYC), summing to 5.6 min.", "BoltzTraP2, band interpolation and Boltzmann transport, 3 runs (20 atoms, 6 bands): from 4 s (55 irreducible k-points) to 4 s (358 irreducible k-points) on 4 vCPUs (AMD EPYC), summing to 12 s.", "Together these used 91 vCPU-minutes."]}}